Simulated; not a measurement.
{"formula": "Na2Ta4O11", "space_group": "R-3c", "property": "point defect", "of": {"defect": "O vacancy", "site": ["O", "36f", 0.0319, 0.2775, 0.5307]}, "method": {"name": "HSE06 supercell at one k-point, with the atoms held where r²SCAN left them after a search in PBEsol, and corrected for its size", "program": "VASP 6.6.1, with our DFT code for the band gap and the permittivities, and pydefect 0.10.1 for the correction", "known_error": "Seven anion vacancies' levels were 0.5 eV from measured ones on average."}, "notes": ["In such a compound of Ta, HSE06's gap may be too wide as well as too narrow, and the levels' depths err with it.", "The remaining notes are on the crystal's structure and ground state.", "In a wide-gap oxide of Ti, V, Nb, Ta, Mo or W, the gap in r²SCAN is typically 0 to 15% below the measured edge of absorption, by our tests.", "With spin–orbit coupling a gap in r²SCAN is usually too narrow, so it needn't be nearer the real one than the gap without."], "caution": "Some of these results are doubtful; see the notes after them.", "structure": {"cell": {"a": 6.212, "c": 36.685}, "sites": [["Na", "12c", 0, 0, 0.1655], ["Ta", "6b", 0, 0, 0], ["Ta", "18e", 0.3633, 0, 0.25], ["O", "12c", 0, 0, 0.0939], ["O", "18e", 0.752, 0, 0.25], ["O", "36f", 0.0319, 0.2775, 0.5307]], "relaxed_in": "r²SCAN", "starting_structure": "a measured one from the Crystallography Open Database"}, "values": {"host_band_gap_eV": 5.01, "stable_charges": [2, 1, 0], "further_charges_may_be_stable": true, "transition_levels": [{"charges": "+2/+1", "above_valence_band_eV": 4.22, "below_conduction_band_eV": 0.79}, {"charges": "+1/0", "above_valence_band_eV": 4.47, "below_conduction_band_eV": 0.54}]}, "ground_state": {"method": "r²SCAN", "program": "our DFT code", "energy_above_hull_meV_per_atom": 0, "magnetic_order": "none"}, "notes_on_the_results": {"notes": ["Charges from +2 to 0 were calculated, in a supercell of 102 atoms whose images lie 10.8 Å apart. There, at one mean-value k-point, away from Γ, VASP relaxed eight defect structures with PBEsol, and then, with r²SCAN, the best at each charge that the defect held. A relaxation stops, often at its first step in the second functional, once it is predicted to gain under 4 meV more in the first or 8 meV in the second, and that gain is counted. One that runs out of steps may have up to 50 meV left. The size correction (after Kumagai and Oba) uses a static permittivity of 43 to 75 by axis. Of three sites it is on the one that is lowest at a charge of +2, by 0.01 and 0.04 eV in PBEsol. Its other charges were started only there, and on another site its levels may differ.", "VASP then ran HSE06 on three of the defect's structures and on the perfect cell, with the atoms held. Those are the states that were stable in r²SCAN or might become so, and the hybrid hasn't tested any other charge. The valence-band top is the perfect cell's highest level, moved by r²SCAN's step from its k-point to the true top, and the gap of 5.0 eV is HSE06's by our DFT code. These values leave out spin–orbit coupling, which narrows the ground state's gap by 0.13 eV.", "As the Fermi level rises through the gap, the defect's charge goes from +2 to +1, then 0. (+2/+1) lies 4.22 eV above the valence-band top and 0.79 eV below the conduction-band bottom. (+1/0) lies 4.47 eV above the valence-band top and 0.54 eV below the conduction-band bottom. No negative state was found to be stable in the gap.", "Counting from the valence-band top, the study from r²SCAN's energies, in the same gap, has (+2/+1) at 4.12 eV; (+1/0) at 4.38 eV.", "At a charge of +2, its 2 nearest Ta (at first 1.97 Å away) move about 0.35 Å outwards. At a charge of +1, with one unpaired electron and 61% of the atoms' spin on two Ta, its 2 nearest Ta (at first 1.97 Å away) move about 0.15 Å outwards. At a charge of 0, its 2 nearest Ta (at first 1.97 Å away) move by under 0.05 Å on average.", "No run was made at a negative charge, since the search stops where PBEsol shows no level of the defect's own for more electrons, so such a state isn't ruled out.", "The remaining notes are on the crystal's structure and ground state.", "The ground state's band edges weren't searched for again with spin–orbit coupling, so its gap with that may be too wide."]}, "run_times": {"this_property": ["Our DFT code, r²SCAN single point (34 atoms, 32 k-points): 26 s on 4 vCPUs (Intel Xeon).", "Our DFT code, HSE06 single point (34 atoms, 16 k-points): 34 s on 16 vCPUs (AMD EPYC).", "Our DFT code, r²SCAN single point with band energies (34 atoms, 50 k-points, bands at 4 k-points): 13 s on 4 vCPUs (AMD EPYC).", "Our DFT code, r²SCAN DFPT Γ-point phonons, permittivity and Born charges with their ground state (34 atoms, 32 k-points, further k-points of its own for the field's response): 93 s on 16 vCPUs (AMD EPYC).", "pydefect, finite-size charge corrections, 10 runs: 2 to 4 s each on 4 vCPUs, summing to 26 s.", "Its runs, timed or not, include those on the perfect crystal, and the semilocal search for the defect's structures."]}}